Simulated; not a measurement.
{"step": "H in the O vacancy + H on a nearby anion → the vacancy + H₂, in a cell of charge +2", "site": "a vacancy of O", "place": "1.2 Å into the amorphous HfO₂ from interface 1, amorphous HfO₂ under amorphous SiO₂", "stack": "amorphous HfO₂ on amorphous SiO₂", "series": ["the reactions of one O vacancy (at O222, a vacancy of O) in a stack of amorphous HfO₂ on amorphous SiO₂, by the reagent", "the step H in the O vacancy + H on a nearby anion → the vacancy + H₂, in a cell of charge +2, at the O vacancy of amorphous HfO₂ in a stack of amorphous HfO₂ on amorphous SiO₂, by its depth at interface 1, amorphous HfO₂ under amorphous SiO₂", "H in the O vacancy + H on a nearby anion → the vacancy + H₂, in a cell of charge +2, at the vacancy that O222 leaves in a stack of amorphous HfO₂ on amorphous SiO₂, and in stacks of the same bonding, by the share of Zr among Hf and Zr"], "model": "The clean cell has 225 atoms and is 11.0 × 11.0 Å in the plane. It repeats 12 Å of amorphous HfO₂ and 12 Å of amorphous SiO₂, with no vacuum. The periodic stack has 12 Å of amorphous HfO₂ and 12 Å of amorphous SiO₂, with two abrupt interfaces and no hydrogen. Both glasses were melted and quenched together, with walls to keep their cations from mixing, on the learned potential NEP89, and then annealed on the learned potential PET-MAD, while a restraint kept the layers from polarising along the normal. This one was chosen from 12 that r²SCAN relaxed, by their energies, gaps, built-in fields and odd coordinations. r²SCAN aged it by keeping whichever of 441 local disturbances lowered it, and relaxed its atoms and its period at a fixed area. It is one model of many possible local structures.", "method": "Plane-wave PAW DFT in our DFT code, with waves that fade out about a cutoff of 510 eV and end at 561, the one k-point (¼, ¼, ¼) and 0.01 eV of Gaussian smearing. A model of springs sketched routes for this step, with its possible partners and the sides from which they meet. A learned potential followed those, and proposed 4 routes. The meta-GGA r²SCAN took a single point at each one's top, and relaxed the ends of each, with all atoms free in a fixed lattice. It ran a climbing-image nudged elastic band of five inner images on 2 of them, and the one with about the lowest top is given, with a preference for the named bonds and for low ends. The screened hybrid HSE06 then relaxed that route's ends and band again. The values in the double range-separated hybrid HISS are single points on HSE06's structures. A charge's periodic images are removed by this study's own solution of Komsa and Pasquarello's model for layered dielectrics. A band edge is the bulk's in the same functional, lined up by the potential in its layer. Every functional's start, top and end were solved with a search for lower electronic states. This is one step at one site of one model, and another mechanism can be lower. The energies have no vibrations, tunnelling or temperature.", "known_errors": "Against 10 measured activation energies of H₂'s reaction with dangling bonds and of the H's loss, with zero-point terms, HSE06 was 0.35 eV off on average (16% of their size). That missed our marks, but beat predicting no change between like cases. The others' mean misses were: HISS 0.36 eV (17%), r²SCAN 0.39 eV (18%). At the Si and Ge of a channel, its barriers counted from H₂ in the gas were on average 0.33 eV too low (21%), and its energies to free an H atom 0.48 eV too high (18%). Some of the measured barriers count from H₂ dissolved in the oxide, which could move that first error by 0.1 eV (6%) either way. Those are all in Si, SiGe, SiC or SiO₂, and no other material's, passivant's or step's energy was checked. In 162 cases drawn at random, a wider search from another seed found a top over 0.1 eV lower in r²SCAN for 11, by up to 1.05 eV (65% of its barrier). In 124 cases, VASP's r²SCAN barrier on the same structures differed by 0.01 eV on average (0.9%).", "notes": ["In HSE06 and r²SCAN the program warned that an end may lie above its minimum, which would make the barrier from it too low.", "In HSE06 and r²SCAN an atom over 5 Å away moves by over 0.4 Å between the ends, so the energies may include a change in the stack itself.", "In r²SCAN the path dips at least 0.07 eV under its start on that side of the top, so the barrier from that dip is higher.", "In r²SCAN another route's start, with the reactants placed otherwise, lies 0.07 eV under this one's, so the barrier from there is that much higher.", "The two paths differ in whether Hf33–O195 changes, so some of the functionals' spread may come from that."], "conventions": "The reaction energy is the end's less the start's. Each is this route's own local minimum, with the reactants or the products side by side, and their lowest form can lie well under it. Atoms keep their numbers in the clean stack, but for added ones and the site's own H, which follow those, and z runs across the layers. Each near atom is given in one periodic image, so a bond may cross the cell's edge. An IAO charge is an atom's charge in our DFT code's intrinsic atomic orbitals. This thin cell's gap is wider than the bulk's, so it can hold a carrier on atoms that it would leave in a thick layer.", "bonds_in_HSE06": {"broken": ["Hf3–O114", "Hf10–O210", "Hf10–O220", "Hf17–O78", "Hf40–O50", "Hf40–H226", "O195–H227"], "formed": ["Hf10–O195", "Hf40–O209", "H226–H227"]}, "barrier_eV": {"HSE06": 0.74, "HISS": 0.88, "r²SCAN": 0.63}, "reverse_barrier_eV": {"HSE06": 0.89, "HISS": 0.93, "r²SCAN": 0.84}, "reaction_energy_eV": {"HSE06": -0.15, "HISS": -0.05, "r²SCAN": -0.21}, "agreement_of_the_functionals": {"spread_of_the_barrier": "0.25 eV, or 34% of HSE06's barrier", "all_give_the_reaction_energy_one_sign": true}, "paths": {"HSE06": {"distance_along_it_angstrom": [0.0, 1.6, 2.73, 4.23, 5.9, 7.37, 9.34], "uncorrected_energy_eV": [0.0, 0.01, 0.14, 0.68, 0.09, 0.03, -0.22], "lengths_angstrom": {"Hf3–O114": [2.29, 2.22, 2.2, 2.21, 2.34, 2.7, 3.27], "Hf10–O195": [3.06, 3.12, 3.32, 3.67, 2.74, 2.38, 2.37], "Hf10–O210": [2.34, 2.4, 2.44, 2.47, 3.17, 3.42, 3.43], "Hf10–O220": [2.55, 2.63, 2.7, 2.66, 2.71, 2.88, 3.04], "Hf17–O78": [2.63, 2.66, 2.73, 2.74, 2.73, 2.91, 3.17], "Hf20–H226": [3.44, 3.5, 3.68, 3.6, 3.85, 3.69, 3.69], "Hf24–H226": [2.07, 2.13, 2.2, 2.66, 2.47, 2.45, 2.42], "Hf40–O50": [2.09, 2.21, 2.18, 2.16, 2.23, 2.47, 3.23], "Hf40–O209": [3.3, 2.4, 2.25, 2.19, 2.14, 2.19, 2.08], "Hf40–H226": [1.94, 2.0, 1.99, 1.98, 2.67, 3.18, 3.39], "O195–H227": [0.97, 0.97, 0.96, 1.21, 2.51, 2.56, 2.58], "H226–H227": [2.62, 2.73, 2.26, 0.99, 0.76, 0.76, 0.76]}}, "r²SCAN": {"distance_along_it_angstrom": [0.0, 2.07, 4.21, 5.52, 6.8, 8.05, 9.51], "uncorrected_energy_eV": [0.0, -0.07, 0.57, 0.0, -0.14, -0.13, -0.27], "lengths_angstrom": {"Hf3–O114": [2.27, 2.21, 2.21, 2.3, 2.37, 2.81, 3.21], "Hf10–O195": [3.04, 3.11, 3.61, 3.01, 2.43, 2.38, 2.37], "Hf10–O210": [2.36, 2.42, 2.48, 2.88, 3.4, 3.43, 3.44], "Hf10–O220": [2.53, 2.6, 2.66, 2.67, 2.78, 2.86, 2.98], "Hf17–O78": [2.62, 2.67, 2.75, 2.73, 2.76, 2.93, 3.12], "Hf20–H226": [3.45, 3.53, 3.59, 3.87, 3.71, 3.68, 3.66], "Hf24–H226": [2.07, 2.11, 2.61, 2.5, 2.43, 2.43, 2.41], "Hf33–O195": [3.46, 3.56, 4.14, 3.3, 2.84, 2.82, 2.8], "Hf40–O50": [2.1, 2.19, 2.16, 2.21, 2.28, 2.61, 3.16], "Hf40–O209": [3.26, 2.26, 2.2, 2.14, 2.16, 2.16, 2.09], "Hf40–H226": [1.94, 2.01, 1.99, 2.54, 2.96, 3.16, 3.36], "O195–H227": [0.98, 0.97, 1.19, 2.38, 2.57, 2.56, 2.6], "H226–H227": [2.62, 2.73, 1.02, 0.76, 0.76, 0.76, 0.76]}}}, "hydrogen's_vibrations_in_r²SCAN": {"moving_atoms_with_all_others_held": ["H226", "H227"], "harmonic_modes_per_cm": {"start": [705, 763, 867, 1023, 1648, 3450], "top": ["456i", 640, 914, 1274, 1577, 1714], "end": [319, 415, 456, 592, 790, 4189]}, "zero_point_energy_to_add_eV": {"barrier": {"H": -0.145, "D": -0.103}, "reverse_barrier": {"H": -0.04, "D": -0.028}, "reaction_energy": {"H": -0.105, "D": -0.074}}}, "rates": {"about": "Estimates as (kT/h) exp(−barrier/kT), with any zero-point term above, and with no entropy or tunnelling. They are for atoms that already lie as at that end, so the supply of a reactant isn't in them. A barrier under 0.15 eV has none, nor has a path with no top between its ends, or an end that is held or that lies over a dip. The isotope ratio is from the harmonic partition functions of the modes above. An error of 0.1 eV is a factor of 18 at 125 °C, and of 6 at 400 °C.", "forward at 125 °C": {"log10_per_second": {"HSE06": 5.4, "HISS": 3.6, "r²SCAN": 6.8}, "spread_in_decades": 3.2, "rate_over_that_with_D_for_every_moving_H": 3.8}, "forward at 400 °C": {"log10_per_second": {"HSE06": 8.7, "HISS": 7.6, "r²SCAN": 9.5}, "spread_in_decades": 1.9, "rate_over_that_with_D_for_every_moving_H": 2.4}, "reverse at 125 °C": {"log10_per_second": {"HSE06": 2.2, "HISS": 1.7, "r²SCAN": 2.8}, "spread_in_decades": 1.1, "rate_over_that_with_D_for_every_moving_H": 2.3}, "reverse at 400 °C": {"log10_per_second": {"HSE06": 6.8, "HISS": 6.5, "r²SCAN": 7.2}, "spread_in_decades": 0.7, "rate_over_that_with_D_for_every_moving_H": 2.1}}, "electrons_in_HSE06": {"gap of amorphous HfO₂, eV": 5.55, "start": {"iao_charges": {"H226": -0.34, "H227": 0.4, "Hf24": 1.58, "Hf40": 1.62, "Hf20": 1.56, "O195": -0.73}, "localised orbitals over the valence edge of amorphous HfO₂": [{"eV": -0.73, "spin": "both", "filling": 1.0, "largest_shares": {"H226": 0.19, "O98": 0.08, "O114": 0.03, "O162": 0.03}}, {"eV": 5.56, "spin": "both", "filling": 0.0, "largest_shares": {"Hf40": 0.14, "Hf20": 0.07, "H226": 0.04, "Hf10": 0.03}}]}, "top": {"iao_charges": {"H226": -0.23, "H227": 0.26, "Hf24": 1.62, "Hf40": 1.6, "Hf20": 1.56, "O195": -0.73}, "localised orbitals over the valence edge of amorphous HfO₂": [{"eV": -0.49, "spin": "both", "filling": 1.0, "largest_shares": {"H226": 0.15, "O107": 0.11, "O195": 0.11, "O119": 0.08}}]}, "end": {"iao_charges": {"H226": 0.07, "H227": -0.01, "Hf24": 1.61, "Hf40": 1.68, "Hf20": 1.52, "O195": -0.83}, "localised orbitals over the valence edge of amorphous HfO₂": [{"eV": 5.23, "spin": "both", "filling": 0.0, "largest_shares": {"Hf6": 0.11, "Hf24": 0.11, "Hf20": 0.07, "O80": 0.05}}]}}, "ends_in_HSE06": {"start": [{"atom": "H226", "bonds_angstrom": {"Hf40": 1.936, "Hf24": 2.072}, "bond_angles_degrees": [152.1]}, {"atom": "H227", "bonds_angstrom": {"O195": 0.972}}, {"atom": "Hf24", "bonds_angstrom": {"O72": 1.951, "O162": 2.022, "O191": 2.066, "O80": 2.07, "H226": 2.072, "O195": 2.089}}, {"atom": "Hf40", "bonds_angstrom": {"H226": 1.936, "O46": 1.945, "O50": 2.093, "O198": 2.149, "O207": 2.261, "O114": 2.314}}, {"atom": "Hf20", "bonds_angstrom": {"O69": 2.045, "O106": 2.05, "O195": 2.074, "O109": 2.118, "O91": 2.121, "O50": 2.167}}, {"atom": "O195", "bonds_angstrom": {"H227": 0.972, "Hf20": 2.074, "Hf24": 2.089}, "bond_angles_degrees": [103.7, 111.7, 130.1]}], "end": [{"atom": "H226", "bonds_angstrom": {"H227": 0.756, "Hf24": 2.42}, "bond_angles_degrees": [83.2]}, {"atom": "H227", "bonds_angstrom": {"H226": 0.756}}, {"atom": "Hf24", "bonds_angstrom": {"O72": 1.946, "O191": 2.035, "O162": 2.053, "O80": 2.063, "O195": 2.113, "H226": 2.42}}, {"atom": "Hf40", "bonds_angstrom": {"O46": 1.959, "O207": 2.044, "O114": 2.056, "O209": 2.078, "O198": 2.083}}, {"atom": "Hf20", "bonds_angstrom": {"O50": 2.005, "O195": 2.089, "O91": 2.096, "O106": 2.123, "O69": 2.135, "O109": 2.165}}, {"atom": "O195", "bonds_angstrom": {"Hf20": 2.089, "Hf24": 2.113, "Hf10": 2.371}, "bond_angles_degrees": [99.1, 120.3, 132.3]}]}, "near_atoms_in_HSE06_angstrom": {"start": {"H227": [1.79, -0.78, -0.35], "H226": [-0.68, -0.21, 0.32], "O195": [1.22, -1.11, -1.07], "Hf24": [-0.26, -2.2, -0.06], "O50": [-0.12, 1.67, -1.47], "Hf40": [-1.63, 1.44, -0.04], "Hf20": [1.05, 0.26, -2.61], "O114": [-2.63, -0.2, -1.32], "O72": [1.16, -2.31, 1.27], "O46": [-0.73, 2.29, 1.46], "O162": [-2.12, -2.22, 0.72], "O49": [0.82, 0.86, 2.94], "O80": [-0.78, -2.49, -2.04], "O91": [2.92, 0.58, -1.66], "O207": [-3.16, 0.59, 1.4], "Si125": [0.16, 2.33, 2.82], "O109": [-0.71, -0.11, -3.73], "Hf36": [-3.84, -1.04, 0.26], "O179": [3.48, -1.35, 0.55], "Si126": [2.76, -2.61, 1.32], "Hf3": [-2.25, -1.55, -3.13], "Hf34": [0.7, 3.48, -2.27], "O198": [-3.01, 2.53, -1.27], "Si154": [-2.66, -2.54, 2.28], "O69": [1.73, 1.93, -3.57], "O191": [-0.3, -4.24, -0.37], "O106": [1.76, -1.1, -3.98], "Hf10": [4.27, -0.96, -1.18], "O209": [-3.76, 3.76, 0.94], "Hf8": [3.72, 2.22, -2.69], "O77": [1.92, -4.33, -2.05], "Hf33": [2.64, -3.03, -3.6], "O215": [4.09, -2.74, -2.13], "O78": [-4.03, -0.76, -3.56], "O210": [-4.94, -2.38, -0.69], "Si153": [-0.01, 5.48, 0.59], "O220": [4.84, 0.46, -3.22], "Hf17": [4.94, -0.2, -5.14]}, "top, those over 0.1 Å from the start": {"H227": [0.0, 0.0, 0.0], "H226": [-0.69, 0.22, 0.68], "O195": [0.66, -0.65, -0.78], "Hf24": [-0.19, -2.3, -0.03], "O50": [-0.23, 1.81, -1.41], "Hf40": [-1.76, 1.79, 0.11], "Hf20": [0.99, 0.27, -2.5], "O72": [1.23, -2.39, 1.31], "O46": [-0.65, 2.54, 1.56], "O162": [-2.01, -2.19, 0.81], "O91": [2.93, 0.44, -1.67], "Si125": [0.22, 2.38, 2.9], "Hf36": [-3.71, -1.0, 0.15], "O179": [3.59, -1.44, 0.6], "O198": [-3.05, 2.49, -1.46], "Si154": [-2.57, -2.44, 2.37], "O69": [1.7, 1.94, -3.42], "O191": [-0.12, -4.27, -0.37], "O106": [1.72, -1.12, -3.86], "O209": [-3.28, 3.23, 0.74], "Hf8": [3.71, 2.2, -2.58], "O210": [-4.8, -2.46, -0.61]}, "end, those over 0.1 Å from the start": {"H227": [0.35, 0.16, 0.23], "H226": [0.44, -0.13, 0.93], "O195": [1.58, -1.39, -1.42], "Hf24": [0.06, -2.23, -0.21], "O50": [0.14, 1.62, -1.66], "Hf40": [-2.3, 1.81, 0.45], "Hf20": [1.16, 0.23, -2.67], "O114": [-2.71, 0.24, -0.81], "O72": [1.26, -2.37, 1.32], "O46": [-0.79, 2.17, 1.65], "O162": [-1.7, -1.79, 0.74], "O49": [0.82, 0.73, 3.09], "O91": [2.97, 0.71, -1.72], "O207": [-3.33, 0.6, 1.73], "Si125": [0.16, 2.21, 2.95], "O109": [-0.64, -0.19, -3.8], "O179": [3.67, -1.48, 0.82], "Si126": [2.83, -2.73, 1.44], "Hf3": [-2.1, -1.72, -3.34], "O198": [-3.03, 2.72, -1.28], "Si154": [-2.26, -2.37, 2.2], "O69": [1.85, 1.9, -3.8], "O191": [-0.15, -4.24, -0.39], "O106": [1.9, -1.05, -4.2], "Hf10": [3.88, -0.97, -1.02], "O209": [-3.69, 3.26, 1.01], "Hf8": [3.78, 2.25, -2.81], "Hf33": [2.69, -2.91, -3.53], "O215": [4.23, -2.68, -2.03], "O78": [-3.78, -0.79, -3.19], "O210": [-4.22, -2.76, -0.67], "Si153": [0.05, 5.42, 0.51], "O220": [4.99, 0.6, -3.37], "Hf17": [4.88, -0.14, -5.23]}}, "other_routes_in_r²SCAN": ["Its top lies 0.22 eV over the given one's."], "run_times": ["r²SCAN relaxation in our DFT code (225 atoms): 109 s on 16 vCPUs (AMD EPYC).", "r²SCAN single point with a search for lower states in our DFT code, 4 runs (225 to 226 atoms): 203 to 445 s each on 16 vCPUs (AMD EPYC, Intel Xeon, Intel Xeon 6975P-C).", "sketches of the reaction's routes from a model of springs: 3 s on 2 vCPUs (AMD EPYC).", "searches for saddles and their ends with a learned potential, and not DFT (226 atoms): 22 s on one shared H100.", "r²SCAN single point in our DFT code, 4 runs (226 atoms): 61 to 121 s each on 16 vCPUs (AMD EPYC).", "r²SCAN relaxation of a reaction's end in our DFT code, 8 runs (226 atoms): 149 to 677 s each on 16 vCPUs (AMD EPYC, Intel Xeon, Intel Xeon 6975P-C, Intel Xeon Platinum 8488C).", "r²SCAN elastic band in our DFT code, 2 runs (226 atoms): 2,186 to 2,725 s each on 16 vCPUs (Intel Xeon 6975P-C).", "HSE06 relaxation in our DFT code (225 atoms): 633 s on 16 vCPUs (AMD EPYC).", "HSE06 single point with a search for lower states in our DFT code (225 atoms): 48 s on one H200.", "HSE06 relaxation of a reaction's end in our DFT code (226 atoms): 21 s on one H100.", "HSE06 relaxation of a reaction's end in our DFT code (226 atoms): 922 s on 16 vCPUs (AMD EPYC).", "HSE06 elastic band in our DFT code (226 atoms): 10,201 s on 32 vCPUs (AMD EPYC 9755).", "HSE06 single point with a search for lower states in our DFT code, 3 runs (226 atoms): 48 s each on one H100.", "HISS single point with a search for lower states in our DFT code, 3 runs (226 atoms): 64 to 65 s each on one H100.", "HISS single point with a search for lower states in our DFT code (225 atoms): 75 s on one H200.", "r²SCAN displacements of hydrogen in our DFT code, 3 runs (226 atoms): 318 to 1,003 s each on 16 vCPUs (AMD EPYC 9R45, Intel Xeon, Intel Xeon Platinum 8375C)."]}